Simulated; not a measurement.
{"material": "amorphous Sn₃₈Zn₃₇Ga₂₅ oxide", "family": "amorphous oxide semiconductors", "design": {"base": "Zn", "second": "Sn", "second_percent": 38, "third": "Ga", "third_percent": 25, "fourth": null, "fourth_percent": 0}, "nominal_atomic_percent": {"Ga": 9.98, "O": 60.08, "Sn": 15.17, "Zn": 14.77}, "method": "One cell of this glass, which learned potentials quenched from the melt and DFT then relaxed. One cell's values scatter about the glass's. Springs kept the hot anions from pairing. So fast a quench leaves more disorder than a real glass has, and the composition may really crystallise or unmix. VASP then calculated the cells in r²SCAN+rVV10 at one k-point, without spin. A cell counts as relaxed if no force is over 0.15 eV/Å. A learned potential proposes how the ions follow a strain or a field, and directions in which it slides are pinned. That can leave one cell's modulus a fifth too high. The moduli are Voigt's averages, an upper bound. Neighbours are counted within 1.32 times the cation's usual distance to its three nearest anions, and their means are over the cations. The mean bond length averages each kind of bond's median. The formation energy is from the elements' crystals and molecules, whose runs had their own cutoff and k-meshes, with no correction. The electrons' responses are plain r²SCAN's. The spectrum is of independent electrons on a finer mesh, with the empty bands raised by HSE06's shift. Tauc's line is fitted where α is 30,000 to 200,000 per cm, and no gap is given where it ends well below the cells' lowest transitions. The index is at 633 nm, from ε∞ in a finite field, with that spectrum's dispersion.", "check_against_measurements": {"summary": "Against measurements on dense films and bulk glasses of oxides and oxynitrides, this method's mean error, and its root-mean-square error in a change, were: density 1% low and 5% (45 cases); Young's modulus 18% low and 21% (29 cases); index 1% high and 3% (34 cases); dielectric constant κ 3% low and 37% (76 cases); Tauc gap 13% low and 23% (31 cases, and 1 with no value). Over amorphous materials of all sorts, they were 1% high and 2% for 50 bond lengths, and 1% high and 13% for 53 coordination numbers. No formation energy or thermal conductivity was compared.", "properties": {"density": {"bar": "met", "least_change_taken_as_resolved": "12%"}, "Young's modulus": {"bar": "missed, with an error in a change of 21% (23% among films), against a bar of 11% and 64% for predicting no change", "least_change_taken_as_resolved": "26%"}, "refractive index": {"bar": "missed, with an error in a change of 4.1% among films, against a bar of 3.5% and 19% for predicting no change", "least_change_taken_as_resolved": "7%"}, "dielectric constant κ": {"bar": "missed, with an error in a change of 37% (45% among films), against a bar of 15% and 90% for predicting no change", "least_change_taken_as_resolved": "57%"}, "mean bond length": {"bar": "missed, with an error in a change of 2.7% among films, against a bar of 2% and 22% for predicting no change", "least_change_taken_as_resolved": "4%"}, "mean coordination number": {"bar": "missed, with an error in a change of 13% (15% among films), against a bar of 10% and 69% for predicting no change", "least_change_taken_as_resolved": "17%"}}}, "atoms_in_the_cell": {"Ga": 10, "O": 62, "Sn": 16, "Zn": 15}, "density_g_per_cm3": 6.004, "youngs_modulus_gpa": 123.56, "mean_coordination": 5.024, "mean_bond_length_angstrom": 2.011, "formation_energy_ev_per_atom": -1.756, "bulk_modulus_gpa": 109.757, "shear_modulus_gpa": 47.075, "failures": [], "structure_from_the_learned_potential": {"cubic_cell_side_angstrom": 10.825, "positions_angstrom": {"Ga": [[7.499, 8.281, 6.111], [7.235, 10.53, 4.319], [7.775, 3.457, 8.541], [9.735, 0.678, 2.847], [7.129, 5.293, 3.619], [9.112, 5.495, 6.364], [2.472, 4.604, 10.778], [5.321, 4.071, 0.022], [2.258, 7.352, 4.566], [10.087, 5.51, 3.448]], "O": [[5.99, 3.91, 6.244], [1.572, 4.655, 9.148], [4.014, 0.446, 5.404], [6.198, 3.262, 9.407], [1.918, 7.58, 7.843], [7.559, 9.842, 7.348], [5.172, 0.328, 9.892], [10.5, 2.129, 3.608], [1.473, 1.286, 5.622], [6.86, 5.34, 10.723], [10.65, 7.112, 2.725], [4.022, 2.116, 7.586], [4.121, 5.495, 0.376], [9.935, 0.377, 9.107], [9.112, 3.693, 5.821], [10.468, 2.013, 7.254], [6.785, 7.843, 9.554], [3.091, 6.082, 5.624], [5.212, 3.104, 1.61], [6.208, 1.376, 4.371], [5.679, 9.463, 4.571], [2.404, 10.771, 8.512], [10.711, 9.988, 6.671], [2.767, 0.649, 0.372], [6.183, 7.192, 6.627], [10.165, 4.565, 1.818], [8.859, 8.18, 0.782], [3.044, 9.184, 2.067], [0.593, 9.0, 0.413], [3.844, 8.459, 10.425], [2.438, 0.703, 3.019], [0.044, 5.721, 7.217], [0.528, 7.712, 5.202], [10.343, 0.518, 1.016], [5.474, 7.962, 1.631], [2.12, 3.521, 1.398], [5.15, 0.369, 2.115], [0.101, 10.081, 3.291], [9.226, 3.349, 9.769], [8.219, 5.144, 7.974], [3.56, 3.113, 3.988], [7.958, 2.539, 1.03], [10.008, 8.217, 9.059], [0.566, 4.528, 4.279], [7.928, 5.929, 2.069], [9.615, 5.89, 10.361], [8.549, 0.839, 5.29], [2.857, 9.095, 4.877], [1.746, 6.416, 0.44], [8.275, 8.985, 4.628], [2.865, 6.558, 2.999], [7.77, 10.507, 10.346], [7.953, 0.318, 2.666], [3.706, 3.224, 10.066], [8.949, 7.379, 6.849], [4.203, 5.538, 7.985], [4.791, 9.084, 7.994], [7.458, 3.474, 3.579], [7.63, 1.935, 7.496], [5.463, 5.776, 3.941], [8.653, 5.956, 4.574], [1.936, 3.653, 6.485]], "Sn": [[6.4, 9.864, 9.022], [3.533, 7.281, 1.218], [6.589, 1.911, 2.414], [3.278, 2.235, 5.725], [0.164, 2.927, 5.5], [7.361, 2.634, 5.489], [4.06, 10.321, 3.597], [9.085, 0.473, 7.206], [10.736, 7.06, 0.751], [7.023, 7.225, 0.754], [0.054, 7.986, 7.185], [2.211, 5.497, 7.385], [8.555, 4.435, 0.664], [9.638, 9.685, 10.415], [3.516, 1.359, 9.411], [1.449, 10.472, 1.578]], "Zn": [[1.236, 10.333, 4.915], [8.469, 6.901, 8.867], [5.235, 7.124, 8.376], [10.504, 4.659, 8.97], [3.695, 4.952, 3.666], [4.506, 9.565, 6.206], [0.993, 0.712, 7.619], [2.869, 8.918, 8.878], [8.982, 1.514, 10.528], [4.43, 10.103, 0.619], [9.958, 8.441, 3.946], [3.429, 2.237, 2.057], [4.999, 3.74, 7.964], [0.715, 3.331, 2.549], [5.179, 5.744, 5.857]]}}, "structure_relaxed_by_dft": {"cubic_cell_side_angstrom": 10.812, "positions_angstrom": {"Ga": [[7.476, 8.262, 6.089], [7.217, 10.504, 4.298], [7.768, 3.441, 8.525], [9.719, 0.677, 2.861], [7.116, 5.289, 3.616], [9.099, 5.488, 6.36], [2.473, 4.607, 10.768], [5.324, 4.074, 0.028], [2.245, 7.333, 4.557], [10.077, 5.511, 3.444]], "O": [[5.935, 3.873, 6.214], [1.573, 4.648, 9.137], [4.025, 0.438, 5.401], [6.196, 3.245, 9.403], [1.912, 7.569, 7.828], [7.549, 9.834, 7.322], [5.181, 0.331, 9.889], [10.494, 2.131, 3.615], [1.484, 1.288, 5.623], [6.85, 5.352, 10.707], [10.662, 7.109, 2.72], [4.017, 2.1, 7.593], [4.128, 5.503, 0.395], [9.944, 0.371, 9.081], [9.096, 3.683, 5.809], [10.449, 2.021, 7.246], [6.775, 7.849, 9.549], [3.092, 6.068, 5.622], [5.21, 3.114, 1.623], [6.198, 1.371, 4.361], [5.665, 9.423, 4.551], [2.397, 10.758, 8.52], [10.707, 9.98, 6.657], [2.763, 0.66, 0.383], [6.162, 7.171, 6.621], [10.156, 4.563, 1.811], [8.851, 8.184, 0.788], [3.03, 9.169, 2.072], [0.602, 8.997, 0.415], [3.834, 8.445, 10.408], [2.425, 0.704, 3.027], [0.04, 5.7, 7.209], [0.513, 7.686, 5.202], [10.332, 0.527, 1.016], [5.464, 7.995, 1.623], [2.123, 3.517, 1.398], [5.14, 0.371, 2.114], [0.103, 10.065, 3.289], [9.225, 3.349, 9.75], [8.169, 5.14, 7.953], [3.553, 3.099, 3.977], [7.948, 2.54, 1.024], [10.001, 8.211, 9.052], [0.574, 4.531, 4.283], [7.921, 5.934, 2.069], [9.602, 5.888, 10.342], [8.552, 0.828, 5.26], [2.846, 9.08, 4.879], [1.746, 6.413, 0.431], [8.252, 8.951, 4.59], [2.85, 6.542, 2.987], [7.775, 10.504, 10.319], [7.935, 0.307, 2.642], [3.708, 3.225, 10.06], [8.933, 7.377, 6.846], [4.192, 5.53, 8.002], [4.785, 9.078, 7.988], [7.46, 3.466, 3.569], [7.612, 1.914, 7.476], [5.441, 5.773, 3.921], [8.637, 5.96, 4.572], [1.946, 3.651, 6.478]], "Sn": [[6.399, 9.856, 9.0], [3.521, 7.278, 1.218], [6.582, 1.908, 2.403], [3.295, 2.233, 5.724], [0.178, 2.929, 5.499], [7.348, 2.628, 5.476], [4.045, 10.303, 3.594], [9.079, 0.469, 7.184], [10.723, 7.056, 0.745], [7.019, 7.235, 0.766], [0.048, 7.982, 7.181], [2.209, 5.489, 7.381], [8.545, 4.436, 0.656], [9.638, 9.683, 10.405], [3.52, 1.353, 9.417], [1.447, 10.468, 1.581]], "Zn": [[1.227, 10.32, 4.924], [8.447, 6.892, 8.855], [5.221, 7.116, 8.379], [10.495, 4.653, 8.954], [3.681, 4.931, 3.643], [4.496, 9.534, 6.198], [0.995, 0.721, 7.621], [2.857, 8.904, 8.863], [8.993, 1.521, 10.514], [4.457, 10.063, 0.626], [9.947, 8.43, 3.937], [3.428, 2.223, 2.047], [4.982, 3.736, 7.972], [0.722, 3.338, 2.552], [5.154, 5.731, 5.846]]}}, "run_times": ["melt and quench on the learned potential PET-MAD-S 1.6 (with VASP's single points, to correct its pressure), 6 runs (98 to 103 atoms): 2,551 to 4,355 s each on 16 vCPUs (AMD EPYC, Intel Xeon).", "r²SCAN+rVV10 relaxation in VASP, 6 runs (98 to 103 atoms): 728 to 2,563 s each on 16 vCPUs (AMD EPYC, Intel Xeon).", "r²SCAN response to a field in VASP, 4 runs (98 to 100 atoms): 2,240 to 3,258 s each on 16 vCPUs (AMD EPYC).", "r²SCAN+rVV10 force constants in VASP, 4 runs (98 to 100 atoms): 1,547 to 2,155 s each on 16 vCPUs (AMD EPYC, Intel Xeon).", "r²SCAN+rVV10 elastic constants in VASP, 6 runs (98 to 103 atoms): 2,602 to 5,668 s each on 16 vCPUs (AMD EPYC, Intel Xeon).", "HSE06 levels in VASP, 4 runs (98 to 100 atoms): 282 to 464 s each on 16 vCPUs (AMD EPYC, Intel Xeon).", "r²SCAN optical spectrum in VASP, 4 runs (98 to 100 atoms): 1,266 to 2,193 s each on 16 vCPUs (AMD EPYC, Intel Xeon)."]}